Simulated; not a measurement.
{"formula": "FeAmTeO6", "space_group": "P-31c", "property": "electric field gradients and quadrupole couplings", "method": {"name": "r²SCAN+U (U = 2.5 eV on Fe)", "program": "dft", "known_error": "In our tests on 74 crystals, none a known magnet or with a U, 83 quadrupole couplings lay typically 10% from the measured ones, but small ones can be far off, and in four salts with nearly degenerate d orbitals Fe's Mössbauer splittings were mostly 1.6 to 3 times too large."}, "notes": ["The gradients are for atoms at rest. Vzz is the tensor's principal value of largest size. A coupling is the size of eQVzz/h, for the isotope's tabulated quadrupole moment Q (Stone, IAEA, INDC(NDS)-0833, 2021).", "Spin–orbit coupling is left out, which can move the gradients at and beside Am and Te. In our tests it moved some heavy elements' by next to nothing, and Bi's in Bi₂Se₃ by over half.", "The gradients are those of the magnetic state, whose order, uneven filling of the orbitals or slight distortion can give a site a gradient or an asymmetry that the structure's symmetry forbids. Where it makes a site's atoms differ, the largest is given. An NQR line leaves out the hyperfine field of that order, which would split it.", "The remaining notes are on the crystal's structure and ground state.", "Nearly all the compounds of Am from which the hull is built are copies of like elements' compounds, so a missing competing phase is likelier than usual.", "A partly filled 5f shell has several states in r²SCAN, and a calculation can end in one that is up to 0.1 eV per atom above the lowest, with another gap and another ranking of the magnetic orders. In our tests against measurement, r²SCAN bound trivalent americium too weakly, by about 0.8 eV for each Am atom, and tetravalent by 0.4. So it can make americium divalent where it really isn't.", "The ground state's moments on americium are the spins alone, without the orbital moments that spin–orbit coupling brings. In trivalent americium, the usual kind, the orbital moment cancels the spin, so americium may really have no moment.", "r²SCAN puts the filled 5f levels of americium too high and the empty ones too low, so the real gap may be much wider than r²SCAN's, as it was by 1.5 to 2 eV in our tests of three dioxides.", "The ground state's two gaps alone don't show whether spin–orbit coupling has inverted the bands.", "With spin–orbit coupling a gap in r²SCAN+U is usually too narrow, unless the bands are inverted, so it needn't be nearer the real one than the gap without.", "r²SCAN+U can choose the wrong magnetic order, or give one to a crystal that really has none."], "caution": "Some of these results are doubtful; see the notes after them.", "values": {"sites": {"Fe": {"Vzz_1e21_V_per_m2": 2.53, "asymmetry": 0.15}, "Am": {"Vzz_1e21_V_per_m2": null}, "Te": {"Vzz_1e21_V_per_m2": 1.94, "asymmetry": 0.45}, "O": {"Vzz_1e21_V_per_m2": 9.73, "asymmetry": 0.54, "Vzz_axis": "towards a neighbouring Te", "isotope": "17O", "quadrupole_coupling_size_MHz": 6.02, "highest_NQR_line_MHz": 1.72}}}, "structure": {"cell": {"a": 5.2, "c": 10.088}, "sites": [["Fe", "2c", "1/3", "2/3", 0.25], ["Am", "2b", 0, 0, 0], ["Te", "2d", "2/3", "1/3", 0.25], ["O", "12i", 0.0142, 0.3739, 0.6426]], "relaxed_in": "r²SCAN+U (U = 2.5 eV on Fe)", "starting_structure": "a guess, made by putting other elements into another crystal's structure, with its cell estimated from like compounds, by learned potentials and a fit to DFT's volumes"}, "ground_state": {"method": "r²SCAN+U", "program": "dft", "energy_above_hull_meV_per_atom": 0, "magnetic_order": "ferrimagnetic"}, "notes_on_the_results": {"notes": ["In 10²¹ V/m², Vzz comes out as −14.8 (asymmetry 0.87) at Am. That isn't given as a value, since the f shell may be partly filled, and this calculation can't be relied on for which of its orbitals are filled.", "By Löwdin's projections, O's p orbital along the axis of Vzz holds 1.52 electrons, and the two across it 1.78 each on average. These counts move charge from anions to cations, so they compare only between sites with like neighbours, and to about 0.03 electron. In our tests such counts followed large changes of a gradient, but not always those of about 10%.", "Where the asymmetry is near 1, Vzz's sign and axis say little.", "The remaining notes are on the crystal's structure and ground state.", "A distortion to a lower symmetry strains the crystal by up to 0.6% and shifts atoms by up to 0.04 Å, which is averaged out in the structure that is given."]}, "run_times": {"this_property": ["r²SCAN+U single point with electric field gradients (36 atoms, 90 k-points, spin-polarised): 2.6 min on 16 vCPUs (AMD EPYC).", "r²SCAN+U single point (36 atoms, 90 k-points, spin-polarised): 4.0 min on 16 vCPUs (Intel Xeon).", "Together these used 1.8 vCPU-hours."]}}